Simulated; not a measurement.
{"formula": "AlAs", "space_group": "P6_3mc", "property": "Seebeck coefficient against doping and temperature", "of": {"carriers": "holes"}, "method": {"name": "Boltzmann equation at a constant relaxation time, on HSE06's bands with spin–orbit coupling, as our own script fitted them to its levels and r²SCAN's", "program": "The DFT code and BoltzTraP2 26.3.1", "known_error": "In our only tests with gaps over 1 eV in r²SCAN, on three oxides and TiCoSb, whose gaps reach 2.2 eV, it fell short of all 14 measured coefficients, typically by a third."}, "notes": ["BoltzTraP2 interpolated the bands from 332 k-points that symmetry leaves distinct, and misses further points near the edges by about 1 meV.", "Each mass is that of one parabolic band with as many holes and the same conductivity or Seebeck coefficient.", "The values without an axis are for grains of all orientations side by side.", "While one sign of carrier conducts, the coefficient depends on how the relaxation time changes with energy, and not on its length. The second set of values has scattering in proportion to the density of states, which in doped crystals missed measurements by more, nearly always falling short, and sometimes had the wrong sign.", "Doping only moves the Fermi level in the static crystal's bands, which is crude at 10²¹ per cm³. Phonon drag and polarons are left out, and whether the crystal can be so doped or so heated isn't calculated.", "The remaining notes are on the crystal's structure and ground state.", "The gap in r²SCAN is typically 20 to 30% too narrow, by our tests."], "values": {"net_doping_per_cm3": [1e+18, 1e+19, 1e+20, 1e+21], "seebeck_coefficient_microvolt_per_K": {"300 K": [432, 249, 117, 37], "600 K": [566, 371, 195, 76], "900 K": [638, 441, 253, 111]}, "seebeck_coefficient_with_scattering_by_density_of_states_microvolt_per_K": {"300 K": [330, 152, 64, 11], "600 K": [465, 274, 122, 31], "900 K": [543, 348, 172, 53]}, "seebeck_coefficient_by_axis_microvolt_per_K": {"a": {"300 K": [420, 238, 113, 36], "600 K": [558, 364, 191, 74], "900 K": [632, 435, 249, 108]}, "c": {"300 K": [478, 289, 128, 40], "600 K": [588, 392, 204, 81], "900 K": [651, 454, 262, 116]}}, "conductivity_over_relaxation_time_1e18_per_ohm_m_s": {"300 K": [0.044, 0.41, 3.6, 31], "600 K": [0.037, 0.37, 3.5, 32], "900 K": [0.035, 0.35, 3.4, 32]}, "conductivity_over_relaxation_time_by_axis_1e18_per_ohm_m_s": {"a": {"300 K": [0.052, 0.48, 3.8, 32], "600 K": [0.041, 0.4, 3.7, 32], "900 K": [0.037, 0.37, 3.6, 32]}, "c": {"300 K": [0.027, 0.27, 3.1, 30], "600 K": [0.03, 0.3, 3.1, 30], "900 K": [0.031, 0.31, 3.1, 30]}}, "fermi_level_below_the_valence_band_top_eV": {"300 K": [-0.06, 0.01, 0.1, 0.36], "600 K": [-0.19, -0.07, 0.07, 0.35], "900 K": [-0.35, -0.17, 0.02, 0.33]}, "conductivity_mass_in_electron_masses": {"300 K": [0.64, 0.68, 0.79, 0.9], "600 K": [0.76, 0.77, 0.8, 0.89], "900 K": [0.81, 0.81, 0.82, 0.89]}, "seebeck_mass_in_electron_masses": {"300 K": [0.62, 0.67, 0.94, 1.2], "600 K": [0.88, 0.89, 0.99, 1.3], "900 K": [1.0, 1.0, 1.1, 1.4]}, "highest_power_factor_over_relaxation_time_1e10_W_per_m_K2_s": {"300 K": 5.1, "600 K": 18, "900 K": 39}, "doping_at_that_power_factor_per_cm3": {"300 K": 2e+20, "600 K": 1e+21, "900 K": 1e+21}, "seebeck_coefficient_at_that_power_factor_microvolt_per_K": {"300 K": 95, "600 K": 76, "900 K": 111}, "with_a_coefficient_of_at_least_100_microvolt_per_K": {"highest_power_factor_over_relaxation_time_1e10_W_per_m_K2_s": {"300 K": 5.1, "600 K": 16}, "doping_at_that_power_factor_per_cm3": {"300 K": 1e+20, "600 K": 5e+20}, "seebeck_coefficient_at_that_power_factor_microvolt_per_K": {"300 K": 101, "600 K": 101}}, "gap_of_these_bands_eV": 2.29}, "structure": {"cell": {"a": 4.007, "c": 6.586}, "sites": [["Al", "2b", "1/3", "2/3", 0], ["As", "2b", "1/3", "2/3", 0.3744]], "relaxed_in": "r²SCAN", "starting_structure": "a calculated one from the Alexandria database"}, "ground_state": {"method": "r²SCAN", "program": "dft", "energy_above_hull_meV_per_atom": 6, "magnetic_order": "none"}, "notes_on_the_results": {"notes": ["The bands are r²SCAN's, corrected by a fit to HSE06's own levels at 58 k-points. Near the edges the fit misses a point that is left out of it by about 1 meV, on average.", "The bands have a gap of 2.29 eV, against a gap of 2.03 eV in r²SCAN with spin–orbit coupling.", "Within 0.3 eV of their top, the valence bands have maxima at Γ (one valley) and at Γ (one valley, 0.08 eV lower).", "The highest power factor is sought among the dopings of 10¹⁷ to 10²¹ per cm³ that give the coefficient the carriers' own sign, and leave the Fermi level within 0.5 eV of the gap. At 600 and 900 K it is still rising at one of those limits. At 300 and 600 K its coefficient is under 100 μV/K in size, so the carriers' own conduction of heat would leave a poor thermoelectric.", "The remaining notes are on the crystal's structure and ground state.", "The crystal lies 6 meV per atom above another structure of this formula, a measured one (COD 1540257) in space group F-43m."]}, "run_times": {"this_property": ["r²SCAN+SOC single point with band energies, 2 runs (4 atoms, 144 k-points): 8 s (bands at 10 k-points) and 12 s (bands at 48 k-points) on 4 vCPUs (AMD EPYC).", "r²SCAN+SOC single point with band energies, 2 runs (4 atoms, 144 k-points): 9 s (bands at 189 k-points) and 10 s (bands at 131 k-points) on 16 vCPUs (AMD EPYC).", "Gaussian-process model of a hybrid's correction to the bands, 3 runs: 1 to 2 s each on 4 vCPUs (Intel Xeon), summing to 5 s.", "HSE06+SOC single point with band energies, 2 runs (4 atoms, 75 k-points, light settings): 70 s (bands at 20 k-points) and 79 s (bands at 28 k-points) on 16 vCPUs (AMD EPYC).", "BoltzTraP2, band interpolation and Boltzmann transport (4 atoms, 12 bands, 332 irreducible k-points): 8 s on 4 vCPUs (Intel Xeon).", "BoltzTraP2, band interpolation and search for valleys (4 atoms, 12 bands, 332 irreducible k-points): 5 s on 4 vCPUs (Intel Xeon).", "Together these used 47 vCPU-minutes."]}}